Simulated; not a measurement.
{"formula": "BaVSe3", "space_group": "P6_3/mmc", "property": "orbital make-up of the electronic states", "method": {"name": "r²SCAN, with Löwdin's projections of the states", "program": "our DFT code", "known_error": "In our tests on 61 crystals, our DFT code and VASP agreed within 0.05 eV on a centre and 1 point on a share nine times in ten, but another choice of orbitals often changes a share by 10 to 60% of itself, and typically moves a centre by 0.1 eV, or by 0.3 for an early metal's d and 0.7 for a metal's p."}, "notes": ["Our DFT code projects the states on free atoms' orbitals, made orthogonal by Löwdin's method, and our own script averages over energy, so counts and shares are approximate.", "A shell's centre is the mean energy of the middle 80% of its filled states, over all its element's atoms, and its marks are the means around their 10% and 90% points. Its count includes its share of the bonds, so a formally empty shell has one too.", "Energies are from the Fermi level, and states are counted down to −17 eV. A shell may have gaps between its marks, so its centre is a mean and needn't be a level. Weight in a distant band can pull a mark far out, and the centre too.", "Densities of states are of both spins, and are converged to about 5%, except beside narrow peaks and in dips. Those at the Fermi level are averaged over about 0.1 eV, so beside a steep edge they take in its tail.", "The rest of the states lies in shells that aren't named, such as most elements' outer s, or in no orbital, as between the atoms. Most metals' empty p shells aren't projected on, so their neighbours' counts and shares take in part of that weight.", "The empty d shell of Ba is projected on for the shares, and not for the counts.", "The d shell of Ba is wide enough to take in part of the neighbours' states, so its weight at the Fermi level can be too high.", "These states are calculated without spin–orbit coupling, which would split Ba 5p and Se 4p.", "The remaining notes are on the crystal's structure and ground state.", "A real form can lie above another if it is made at high pressure or temperature. DFT can also misrank two forms, as r²SCAN puts rutile above anatase, and hcp Co above bcc.", "Without a U, r²SCAN can turn an insulating sulfide or selenide with moments into a metal, as r²SCAN did GaV₄S₈ in our tests, though most such metals had no gap in HSE06 either.", "r²SCAN can give a metal moments that are too large, or that the real one lacks, and can choose the wrong order."], "values": {"filled_shells": {"Ba 5p": {"electrons_per_atom": 6.0, "centre_eV": -13.3, "lower_mark_eV": -13.8, "upper_mark_eV": -12.5}, "V 3d": {"electrons_per_atom": 3.7, "centre_eV": -2.05, "lower_mark_eV": -5.0, "upper_mark_eV": -0.3}, "Se 4p": {"electrons_per_atom": 4.8, "centre_eV": -2.56, "lower_mark_eV": -4.3, "upper_mark_eV": -0.6}}, "states_at_the_fermi_level_per_eV_per_atom": 0.49, "mean_states_per_eV_per_atom_in_ranges_from_the_fermi_level": {"−1.5 to 0 eV": 0.7, "−0.3 to 0 eV": 0.64, "0 to 0.3 eV": 0.37, "0 to 1.5 eV": 0.32}, "shares_at_the_fermi_level_percent": {"Se 4p": 53, "V 3d": 41, "Ba 5d": 3, "the rest": 3}, "states_at_the_fermi_level_per_eV_per_atom_of_its_element": {"Ba 5d": 0.072, "V 3d": 1.0, "Se 4p": 0.43}}, "structure": {"cell": {"a": 6.983, "c": 6.024}, "sites": [["Ba", "2c", "1/3", "2/3", 0.25], ["V", "2a", 0, 0, 0], ["Se", "6h", 0.8333, 0.6666, 0.25]], "relaxed_in": "r²SCAN", "starting_structure": "a measured one from the Crystallography Open Database"}, "ground_state": {"method": "r²SCAN", "program": "our DFT code", "energy_above_hull_meV_per_atom": 21, "magnetic_order": "ferromagnetic"}, "notes_on_the_results": {"notes": ["Within 1.5 eV of the Fermi level the density of states, per eV and atom and averaged over about 0.1 eV, is highest (1.05) at −0.40 eV. It stays above half of that from −1.98 to −0.03 eV. Within 1.5 eV of the Fermi level it is lowest (0.12) at the upper end of that range.", "The remaining notes are on the crystal's structure and ground state.", "Another structure of this formula, one from the Materials Project in space group Cmc2_1, lies 15 meV per atom below the crystal."]}, "run_times": {"this_property": ["Our DFT code, r²SCAN single point with density of states, 2 runs (10 atoms, 6×6×6 k-mesh, 11×11×11 k-mesh for the density of states, spin-polarised): 35 to 43 s each on 16 vCPUs (AMD EPYC).", "Of these, the runs added for the analysis of the shells (methods run: r²SCAN) used 9.3 vCPU-minutes.", "Of these, the runs added for the analysis of the Fermi level (methods run: r²SCAN) used 11 vCPU-minutes.", "A calculation may also rest on runs that weren't added for it."]}}